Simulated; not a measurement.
{"formula": "MgF2", "space_group": "Imma", "property": "spin–orbit splittings at the band edges", "method": {"name": "r²SCAN with spin–orbit coupling", "program": "dft", "known_error": "In our tests on 11 semiconductors with no atom heavier than tellurium, r²SCAN's split-off energies were typically 5% under the measured ones (in Carrier and Wei, arXiv:cond-mat/0403409), while its gaps are usually too narrow, and its spin splittings have had only one test against measurement (Sakano et al., arXiv:1205.3005)."}, "notes": ["The bands, and so the gap, were made self-consistent with spin–orbit coupling, with no atom moved.", "The crystal has an inversion, which with time reversal keeps every level twofold, so no band's spins are split.", "Coordinates of k are in the reciprocal axes of the conventional cell.", "The remaining notes are on the crystal's structure and ground state.", "The gap of a halide in r²SCAN is typically 25 to 35% too narrow, by our tests."], "values": {"r²SCAN_gap_without_the_coupling_eV": 7.33, "r²SCAN_gap_with_the_coupling_eV": 7.33, "valence_top_at": "near k = (0.4, 0.03, 0)", "conduction_bottom_at": "Γ", "valence_spin_splitting_meV": 0, "valence_spin_splitting_coefficient_α_eV_Å": 0, "conduction_spin_splitting_meV": 0, "conduction_spin_splitting_coefficient_α_eV_Å": 0}, "measured": ["Measured on MgF2 (P42/mnm): band gap 12.2 eV.", "Measured on MgF2 (P42/mnm): band gap 12.0 eV."], "structure": {"cell": {"a": 3.861, "b": 6.355, "c": 8.817}, "sites": [["Mg", "4e", 0, 0.25, 0.1109], ["F", "4a", 0, 0, 0], ["F", "4e", 0, 0.25, 0.3383]], "relaxed_in": "r²SCAN", "starting_structure": "a calculated one from the Alexandria database"}, "ground_state": {"method": "r²SCAN", "program": "dft", "energy_above_hull_meV_per_atom": 161, "magnetic_order": "none"}, "notes_on_the_results": {"notes": ["Without the coupling, neither edge is a threefold level that lies clear of the other bands, so no split-off energy is given.", "The remaining notes are on the crystal's structure and ground state.", "The crystal lies 161 meV per atom above another structure of this formula, one from the Materials Project in space group P4_2/mnm."]}, "run_times": {"this_property": ["r²SCAN+SOC single point with band energies (6 atoms, 96 k-points, with a search for the band edges over many further k-points): 6 s on 16 vCPUs (AMD EPYC)."]}}